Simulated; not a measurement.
{"formula": "V3Fe", "space_group": "Pm-3n", "property": "electron–phonon coupling and superconductivity", "method": {"name": "An attempt at harmonic phonons and their coupling to the electrons by linear response in r²SCAN, without spin–orbit coupling, and then at the isotropic Eliashberg equations, with an assumed μ* of 0.13, the conventional value (arXiv:cond-mat/9604124), which we take at the phonons' root mean square energy", "program": "dft", "known_error": "In our tests on 39 superconductors it gave 0.3 to 5.5 times the measured transition temperature, and typically 1.3 times, on 20 its λ was typically 1.5 times the value inferred from experiment, and a few metals that hardly superconduct, or don't, got transitions of up to 12 K."}, "notes": ["In our test, V and two compounds of Ni got three to five times their measured transitions, and other crystals that are rich in V, Cr or Ni may too.", "The remaining notes are on the crystal's structure and ground state.", "A real form can lie above another if it is made at high pressure or temperature. DFT can also misrank two forms, as r²SCAN puts rutile above anatase, and hcp Co above bcc.", "r²SCAN puts the magnetic metals Cr, Fe and Co too low in energy beside many of their compounds, so one that has been made can seem unstable, most of all where that element is among its competing phases.", "r²SCAN can give a metal moments that are too large, or that the real one lacks, and can choose the wrong order."], "caution": "Some of these results are doubtful; see the notes after them.", "structure": {"cell": {"a": 4.64}, "sites": [["V", "6c", 0.25, 0, 0.5], ["Fe", "2a", 0, 0, 0]], "relaxed_in": "r²SCAN", "starting_structure": "a calculated one from the Materials Project"}, "values": {"electron_phonon_coupling_lambda": null, "superconducting_temperature_K": null}, "ground_state": {"method": "r²SCAN", "program": "dft", "energy_above_hull_meV_per_atom": 13, "magnetic_order": "antiferromagnetic"}, "notes_on_the_results": {"notes": ["No value is given. The ground state has moments, which a run in PBEsol didn't keep, and this calculation is of the crystal without them.", "The run's numbers follow all the same. They may be far off.", "The DFT code relaxed the crystal again in r²SCAN, where its volume is 1.6% smaller. Linear response gave its harmonic phonons and their coupling to the electrons, on a mesh that stands for a supercell 14 Å wide. The electrons' smearing of 0.4 eV, with which the phonons were calculated, can hide a weak charge-density wave. For the sums over the Fermi surface, the phonons and their coupling were interpolated onto a much denser mesh.", "Coupling: λ = 0.52, with 0.89 states per eV per atom at r²SCAN's Fermi level. The phonons that couple have a logarithmic mean of 26.6 meV and a root mean square of 28.7 meV, so λ⟨ω²⟩ = 429 meV². That product goes inversely as the mass of the atoms that move, so it weighs light atoms most, and compares the strength of scattering only between crystals of like masses. The highest phonon is 45.8 meV.", "Phonons under 28.3 meV give half of λ. By wavevector, the 44% of the zone that couples most strongly gives half. The three lowest of the 24 branches give 16%. By the atoms that move, V gives 0.39 and Fe gives 0.13.", "Transition: the isotropic Eliashberg equations give 2.5 K with an assumed repulsion of μ* = 0.13 at the phonons' root mean square energy, 4.1 K with 0.10 and 1.3 K with 0.16. McMillan's formula gives 2.7 K, and Allen and Dynes's 2.8 K.", "The anisotropic equations, which let the gap vary over the Fermi surface as it can in a clean crystal, and follow the density of states away from the Fermi level, give 2.6 K. At a quarter of that temperature, the middle 90% of the states at the Fermi level have gaps of 0.35 to 0.44 meV, a spread of 22% of their mean.", "The coupling makes the electrons 1 + λ = 1.52 times as heavy, and with that their heat capacity over the temperature is γ = 12.81 mJ/(mol K²) per formula unit. The bands alone give a plasma energy of E = 4.3 eV and a Fermi speed of v = 0.31 × 10⁶ m/s, in the mean over directions. Without defects, the London penetration depth is then ħc√(1 + λ)/E = 56 nm. Mitrović's fit gives a superconducting gap of Δ = 0.378 meV for the isotropic transition, and so a coherence length of ħv/(πΔ(1 + λ)) = 115 nm.", "With an eighth of the points on the mesh for the Fermi surface, λ comes out within 1%, and the transition within 0.1 K. The full mesh's density of states is within 3% of the converged one. The phonons' own mesh wasn't refined. The phonons were calculated directly at none of the wavevectors that would double the primitive cell, so an instability there could be missed.", "The remaining notes are on the crystal's structure and ground state.", "The crystal lies 13 meV per atom above another structure of this formula, one built by analogy with a form of Mn₃Fe, in space group P4/mmm."]}, "run_times": {"this_property": ["r²SCAN single point, 2 runs (8 atoms): 6 s (5×5×5 k-mesh) and 8 s (11×11×11 k-mesh) on 4 vCPUs (AMD EPYC).", "r²SCAN relaxation (8 atoms, 500 k-points, 6 steps): 11 s on 4 vCPUs (AMD EPYC).", "r²SCAN DFPT electron–phonon coupling with its ground state, Boltzmann resistivity and Eliashberg equations (8 atoms, 6×6×6 k-mesh, 3×3×3 q-mesh, 18×18×18 fine k- and q-mesh): 9.6 min on 16 vCPUs (AMD EPYC).", "Together these used 2.6 vCPU-hours."]}}